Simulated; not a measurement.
{"formula": "C8H16N2NiS2", "space_group": "C2/c", "property": "spin–orbit splittings at the band edges", "method": {"name": "r²SCAN with spin–orbit coupling", "program": "dft", "known_error": "In our tests on 11 semiconductors with no atom heavier than tellurium, r²SCAN's split-off energies were typically 5% under the measured ones (in Carrier and Wei, arXiv:cond-mat/0403409), while its gaps are usually too narrow, and its spin splittings have had only one test against measurement (Sakano et al., arXiv:1205.3005)."}, "notes": ["The bands, and so the gap, were made self-consistent with spin–orbit coupling, with no atom moved.", "The crystal has an inversion, which with time reversal keeps every level twofold, so no band's spins are split.", "Coordinates of k are in the reciprocal axes of the conventional cell."], "caution": "The crystal's structure or ground state is in some doubt; see the notes after the results.", "structure": {"cell": {"a": 15.317, "b": 7.186, "c": 9.567, "beta": 111.12}, "sites": [["N", "8f", 0.0812, 0.2017, 0.2674], ["H", "8f", 0.046, 0.2462, 0.0356], ["H", "8f", 0.0602, 0.4535, 0.1445], ["H", "8f", 0.1023, 0.4447, 0.401], ["H", "8f", 0.1102, 0.2304, 0.4997], ["H", "8f", 0.1814, 0.1298, 0.1768], ["H", "8f", 0.2128, -0.0024, 0.9961], ["H", "8f", 0.2254, 0.271, 0.3391], ["H", "8f", 0.2264, 0.4263, 0.1174], ["Ni", "4e", 0, 0.992, 0.25], ["C", "8f", 0.0325, 0.3109, 0.1292], ["C", "8f", 0.0724, 0.305, 0.3962], ["C", "8f", 0.179, 0.1538, 0.288], ["C", "8f", 0.206, 0.0223, 0.8798], ["S", "8f", 0.1152, 0.1982, 0.7959]], "relaxed_in": "r²SCAN+rVV10", "starting_structure": "a measured one from the Crystallography Open Database"}, "values": {"r²SCAN_gap_without_the_coupling_eV": 1.92, "r²SCAN_gap_with_the_coupling_eV": 1.92, "valence_top_at": "zone-boundary point k = (1, 0, 0)", "conduction_bottom_at": "zone-boundary point k = (1, 0, 0)", "valence_spin_splitting_meV": 0, "valence_spin_splitting_coefficient_α_eV_Å": 0, "conduction_spin_splitting_meV": 0, "conduction_spin_splitting_coefficient_α_eV_Å": 0}, "ground_state": {"method": "r²SCAN+rVV10", "program": "dft", "energy_above_hull_meV_per_atom": 149, "magnetic_order": "none"}, "notes_on_the_results": {"notes": ["Without the coupling, neither edge is a threefold level that lies clear of the other bands, so no split-off energy is given.", "The remaining notes are on the crystal's structure and ground state.", "In our tests on crystals of molecules, so narrow a gap in r²SCAN+rVV10 was typically 40 to 50% narrower than HSE06's."]}, "run_times": {"this_property": ["r²SCAN single point, 2 runs (58 atoms): 5 s (30 k-points) and 8 s (100 k-points) on 16 vCPUs (AMD EPYC).", "r²SCAN single point with band energies, 2 runs (58 atoms, 30 k-points): 11 s (bands at 66 k-points) and 17 s (bands at 10 k-points) on 16 vCPUs.", "r²SCAN+SOC single point with band energies (58 atoms, 30 k-points, with a search for the band edges over many further k-points): 15 s on 16 vCPUs (AMD EPYC).", "Together these used 15 vCPU-minutes."]}}